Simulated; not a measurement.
{"material": "amorphous Ge₂₂Sb₁₃S₄₄Se₂₁", "nominal_atomic_percent": {"Ge": 22.0, "S": 44.0, "Sb": 13.0, "Se": 21.0}, "how_its_cells_were_made": "A learned potential (a NEP) cooled 6 melts of about 99 atoms (starting temperature 1200 K) at 0.7 K/ps, under 0.3 GPa, and another, PET-MAD, annealed them. VASP, in r²SCAN+rVV10 without spin, then relaxed each glass's atoms and volume at 0 K. The melts were cooled under a load, which was chosen to bring six trial glasses near their measured densities. So fast a quench leaves more disorder than a real glass has, and the composition may really crystallise or unmix.", "cell": "Number 3 of 6. One cell's values scatter about the glass's.", "atoms_in_the_cell": {"Ge": 22, "S": 44, "Sb": 12, "Se": 21}, "structure": {"method": "A learned potential's quench, last relaxed in r²SCAN+rVV10 by our DFT code.", "cubic_cell_side_angstrom": 14.121, "positions_angstrom": {"Ge": [[12.92, 10.76, 14.02], [4.52, 13.44, 12.92], [7.65, 0.04, 4.56], [7.37, 14.06, 10.99], [9.29, 6.41, 2.54], [10.57, 3.14, 1.44], [7.1, 3.77, 0.69], [2.0, 11.77, 6.81], [6.7, 1.31, 7.6], [10.87, 8.1, 5.28], [14.09, 2.78, 5.97], [12.53, 2.63, 12.74], [0.11, 7.36, 10.31], [9.32, 6.51, 8.13], [12.6, 7.59, 1.96], [3.87, 4.08, 2.2], [12.84, 0.11, 1.05], [4.57, 9.62, 5.93], [6.39, 10.63, 11.22], [5.26, 2.62, 4.89], [7.09, 8.58, 8.14], [2.37, 1.03, 5.82]], "S": [[13.7, 5.71, 1.57], [7.95, 11.98, 10.3], [0.57, 3.0, 12.98], [6.68, 13.96, 13.12], [10.71, 10.03, 6.39], [6.7, 13.52, 6.47], [11.93, 0.49, 13.18], [12.49, 8.45, 9.48], [5.12, 2.81, 7.1], [11.0, 6.32, 6.64], [7.21, 9.43, 12.9], [0.32, 0.77, 4.97], [4.08, 10.99, 4.09], [8.66, 2.32, 7.68], [9.71, 13.38, 4.3], [8.93, 10.72, 1.62], [9.18, 8.63, 8.91], [8.66, 2.16, 0.8], [8.94, 7.9, 4.16], [3.67, 9.5, 0.22], [12.79, 8.21, 4.11], [9.11, 1.3, 11.05], [3.93, 0.94, 4.21], [11.95, 13.31, 9.08], [12.57, 2.8, 7.56], [4.71, 4.66, 4.19], [6.71, 13.34, 2.73], [11.96, 2.67, 10.63], [11.29, 4.18, 13.73], [3.87, 5.14, 11.01], [13.93, 8.99, 0.82], [1.81, 3.33, 2.48], [5.7, 8.91, 9.88], [6.63, 4.19, 12.65], [3.41, 1.14, 12.27], [3.5, 10.43, 7.73], [2.83, 13.76, 7.49], [0.93, 5.85, 8.89], [13.32, 4.43, 4.77], [11.36, 13.45, 7.13], [13.91, 13.92, 9.27], [0.92, 0.2, 1.08], [2.05, 3.06, 6.71], [12.25, 12.13, 1.63]], "Sb": [[1.04, 5.42, 3.52], [3.75, 8.41, 2.53], [12.45, 11.65, 5.75], [8.08, 3.29, 9.85], [9.07, 13.12, 1.89], [11.22, 7.91, 11.53], [5.26, 6.23, 12.65], [14.05, 2.29, 9.44], [2.11, 11.23, 0.96], [1.05, 0.55, 12.7], [6.57, 10.7, 0.85], [3.17, 6.84, 9.29]], "Se": [[3.89, 13.11, 1.02], [2.05, 8.63, 10.78], [3.61, 6.06, 0.85], [7.12, 5.96, 1.65], [10.34, 4.5, 3.37], [14.09, 10.9, 7.61], [12.01, 1.67, 2.61], [4.24, 11.66, 11.38], [5.64, 0.89, 9.69], [0.78, 11.42, 12.83], [1.94, 11.54, 4.44], [4.07, 7.46, 5.48], [6.88, 10.09, 6.36], [13.27, 6.52, 12.29], [7.54, 2.4, 4.34], [10.51, 7.58, 0.87], [6.27, 8.81, 2.63], [7.04, 6.3, 7.45], [10.15, 4.96, 9.71], [11.17, 10.4, 12.58], [5.21, 2.42, 1.26]]}}, "density": {"method": "The volume that VASP's r²SCAN+rVV10 gave after the learned potential's quench.", "known_error": "It was about 4% under the measured density in 32 chalcogenide glasses and films.", "g_per_cm3": 3.61}, "thermal_conductivity": {"method": "Calculated by the harmonic theory of Allen and Feldman, in r²SCAN+rVV10 without spin, by our plane-wave PAW DFT code. That relaxed the cell's atoms again at its volume, to 0.003 eV/Å, and found its force constants by perturbation theory, at 300 eV and Γ. They were interpolated to 4×4×4 wavevectors, with the long-ranged forces of the Born charges. A mode's diffusivity sums its couplings to the others by the heat flux, and we gave that sum's delta function a Gaussian's standard deviation of 0.52 meV, which is four spacings of the lower half of the modes. The modes have Bose–Einstein statistics, and the structure is frozen at every temperature. Anharmonicity, the long free paths of sound waves, any electrons' heat and a film's interfaces are left out.", "known_error": "It usually reads low, and it failed its check on changes. For about 35 chalcogenide glasses and films at room temperature, it gave a median of about 0.75 of the measured value, and 0.6 to 1.15 for eight in ten. Most bulk selenides read about 0.7, as did Ge₂Sb₂Te₅, the best-measured film, while one laboratory's films and two Te-rich glasses mostly read high. It followed the changes among bulk Ge–Ga–Se glasses, but among like tellurides it did worse than assuming none. Other temperatures are unchecked, and many such glasses soften or crystallise below 600 K.", "at_300_k_w_per_m_k": 0.176, "along_x_y_and_z_at_300_k_w_per_m_k": [0.18, 0.18, 0.17], "by_temperature_w_per_m_k": {"100 K": 0.149, "150 K": 0.163, "200 K": 0.17, "250 K": 0.174, "300 K": 0.176, "400 K": 0.179, "500 K": 0.18, "600 K": 0.181}}, "dielectric_response": {"method": "Perturbation theory in r²SCAN+rVV10 by our DFT code, on one shifted k-point, with the ions' part from the harmonic modes at Γ. One soft mode can dominate that part in a cell.", "known_error": "These weren't checked against measurements, and defect levels in a quenched cell's gap can inflate them. In 99 chalcogenide cells the electronic constant was a median 6% above that of a method in VASP, and the static one 9%.", "electronic_dielectric_constant": 5.89, "static_dielectric_constant": 9.53, "mean_born_charges_e": {"Ge": 2.68, "S": -1.46, "Sb": 2.6, "Se": -1.23}}, "run_times": ["r²SCAN+rVV10 relaxation, perturbation theory with a field and Allen–Feldman sums in our DFT code (99 atoms): 662 s on 16 vCPUs (AMD EPYC)."]}